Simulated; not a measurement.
{"formula": "Rb2CdI2Cl2", "space_group": "I4/mmm", "property": "relaxed structure and formation energy", "method": {"name": "r²SCAN+rVV10", "program": "dft"}, "notes": ["A learned potential took the relaxation's first steps, and DFT finished it. No distortion of lower symmetry was looked for, except any that an order of spins or orbitals brings, so the crystal may be unstable against one.", "The values with spin–orbit coupling rest on a further run, with no atom moved. All the others leave it out.", "The hull is built from a list of measured and predicted phases of these elements, in the same method. Most of those were relaxed by a learned potential and then loosely by DFT, which in a few left the potential's cell as it was.", "The formation energy is relative to bcc Rb, hcp Cd, solid I₂ and Cl₂ molecules.", "Our list of phases has no other structure of this formula, so none was compared.", "The gap of a halide in r²SCAN+rVV10 is typically 25 to 35% too narrow, by our tests.", "With spin–orbit coupling a gap in r²SCAN+rVV10 is usually too narrow, so it needn't be nearer the real one than the gap without."], "values": {"formation_energy_eV_per_atom": -1.652, "energy_above_hull_meV_per_atom": 0, "cohesive_energy_eV_per_atom": 2.87, "band_gap_eV": 2.82, "gap_is_direct": true, "least_direct_gap_eV": 2.82, "density_g_per_cm3": 4.09, "volume_Å3_per_atom": 35.25, "magnetic_order": "none", "formation_energy_with_spin_orbit_eV_per_atom": -1.644, "band_gap_with_spin_orbit_eV": 2.53, "least_direct_gap_with_spin_orbit_eV": 2.53, "dimensions_of_bonding": 3, "is_polar": false, "nearest_neighbours_Å": {"Cd–Cl": 2.64, "Cd–I": 2.92, "Rb–Cl": 3.46}, "neighbours": {"Rb": "4 Cl at 3.46 Å and 5 I (1 at 3.68 and 4 at 3.80 Å)", "Cd": "4 Cl at 2.64 Å and 2 I at 2.92 Å [CdCl₄I₂ octahedron]", "I": "1 Cd at 2.92 Å and 5 Rb (1 at 3.68 and 4 at 3.80 Å)", "Cl": "2 Cd at 2.64 Å (180° apart) and 4 Rb at 3.46 Å"}, "lowest_mixture_of_other_formulas": [{"formula": "Rb4CdCl6", "space_group": "R-3c", "share_of_atoms": 0.524, "formation_energy_eV_per_atom": -2.092, "structure_is_from": "the Materials Project"}, {"formula": "RbCdI3", "space_group": "Pnma", "share_of_atoms": 0.476, "formation_energy_eV_per_atom": -1.129, "structure_is_by_analogy": true}], "energy_above_that_mixture_meV_per_atom": -18}, "structure": {"cell": {"a": 5.286, "c": 17.66}, "sites": [["Rb", "4e", 0, 0, 0.3736], ["Cd", "2a", 0, 0, 0], ["I", "4e", 0, 0, 0.1654], ["Cl", "4c", 0, 0.5, 0]], "relaxed_in": "r²SCAN+rVV10", "before_relaxation": {"source": "a calculated one from the Alexandria database", "space_group": "I4/mmm", "cell": {"a": 5.438, "c": 18.045}, "sites": [["Rb", "4e", 0, 0, 0.374], ["Cd", "2a", 0, 0, 0], ["I", "4e", 0, 0, 0.1624], ["Cl", "4c", 0, 0.5, 0]]}}, "notes_on_the_results": {"notes": ["Through its 2 I and 4 Cl, Cd shares corners with 4 Cd (Cd–Cl–Cd 180°). That count leaves out Rb.", "The relaxed crystal is itself among the listed phases, one from Alexandria.", "No moments survive from a start with parallel spins.", "The band gap is direct, at Γ."], "on_the_method": {"known_error": "On compounds with a large volume per atom in our tests, it missed measured formation enthalpies by 0.06 eV per atom and volumes by 1.7% on average. Its competing phases and elements may have used any of our builds. Put on one zero, their energies agreed within 0.13 meV per atom in nine of ten, but about one magnetic run in fifty ended in another state."}}, "run_times": {"relaxation_and_ground_state": ["The learned potential PET-MAD, first guess at the structure, which DFT may not use (7 atoms): 12 s on 4 vCPUs (AMD EPYC).", "r²SCAN+rVV10 single point, 2 runs (7 atoms): 10 s (32 k-points) and 16 s (36 k-points, spin-polarised) on 4 vCPUs (Intel Xeon).", "r²SCAN+rVV10 relaxation (7 atoms, 36 k-points, 7 steps): 22 s on 4 vCPUs (Intel Xeon).", "r²SCAN+rVV10 relaxation (7 atoms, 147 k-points, 2 steps): 6 s on 16 vCPUs (Intel Xeon).", "r²SCAN+rVV10 single point with band energies, 2 runs (7 atoms, 36 k-points): 11 s (bands at 49 k-points) and 14 s (bands at 34 k-points) on 4 vCPUs (Intel Xeon).", "r²SCAN+rVV10+SOC single point with band energies (7 atoms, 32 k-points, bands at 9 k-points): 22 s on 4 vCPUs (Intel Xeon).", "r²SCAN+rVV10+SOC single point with band energies (7 atoms, 32 k-points, with a search for the band edges over many further k-points): 10 s on 16 vCPUs (Intel Xeon).", "Together these used 11 vCPU-minutes."]}}